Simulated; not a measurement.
{"title": "Ligand exchange on a hydrogen-ended face, on Si(100)-(2×1), with one H on each dimer atom: SiHCl₃ binds at Si–H and loses Cl as HCl", "sort": "ligand exchange on a hydrogen-ended face", "process": "Steps of this sort occur in a precursor's half-cycle of atomic layer deposition. These molecules and this surface are one of many combinations that were calculated for comparison, and need not be a working process.", "equation": "Si–H* + SiHCl₃ → Si–SiHCl₂* + HCl", "notation": "A star marks what is bound to the surface.", "surface": "Si(100)-(2×1), with one H on each dimer atom", "molecules": ["SiHCl₃, trichlorosilane (TCS)", "HCl, hydrogen chloride"], "series": [{"series": "on several surfaces: SiHCl₃ binds at X–H and loses Cl as HCl", "what_changes": "the surface", "here": "Si(100)-(2×1), with one H on each dimer atom"}, {"series": "on Si(100)-(2×1), with one H on each dimer atom: SiHL₃ binds at Si–H and loses L as HL", "what_changes": "the ligand L", "here": "Cl"}, {"series": "on Si(100)-(2×1), with one H on each dimer atom: a precursor of Si binds at Si–H and loses Cl as HCl", "what_changes": "the rest of the precursor", "here": "SiHCl₃"}], "method": {"slab": "The slab was cut from the bulk crystal, with 7 atomic layers and an H-capped back. The lowest 2 layers and their H are held. The cell has r²SCAN+rVV10's own lattice constants. This is the flat monohydride, whereas a wafer that was last cleaned in HF is rougher and richer in H. For this record DFT relaxed all but the 32 held atoms of the slab's 80 (Si₅₆H₂₄), in a periodic cell of 10.87 by 10.87 Å at 90° (1.18 nm²) that is 27.5 Å high.", "dft": "Plane-wave PAW DFT in our DFT code, with a cutoff of 510 eV (around which the plane waves fade out), a 2×2 mesh of k-points shifted from Γ by 0.5 and 0.5 of a step, Gaussian smearing of 0.01 eV and a dipole correction. Each gas is one molecule in a box, at the same cutoff. Structures were converged on r²SCAN+rVV10's own forces, to 0.03 eV/Å unless a doubt says otherwise, by our optimiser, in which a learned potential only chooses the next point. Each energy is then a single point with a search for lower electronic states, magnetic ones included. The values in HSE06-D3(BJ), rev-vdW-DF2, RPBE and ωB97M-V are such single points on r²SCAN+rVV10's structures, and not those methods' own minima or saddles. RPBE has no dispersion term, so can put a state that dispersion binds, as it does a large adsorbed molecule, far too high.", "search": "Paths were searched with the potential PET-MAD (PET-MAD-S 1.6, learned from r²SCAN without spin), with D3(BJ) added. From 2 choices of reacting atoms it relaxed 224 poses with the bonds half made, tried to climb from 32 of them to saddles, and drove the bonds from 20 other starts, and found 45 paths, repeats included. A second learned potential made 179 further searches for saddles and relaxed 200 poses of the adsorbed gas. 3 of the lowest paths were then tried in DFT. The record gives one that runs downhill from the gas if there is one, and otherwise the lowest, preferring those without side reactions. Each saddle has a negative curvature in DFT, and was followed down on both sides. A lower path, or another reaction altogether, may exist. Any barrier between the gas and the path's start wasn't searched for in DFT.", "clusters": "A value “on a cluster” is the slab's in ωB97M-V, plus the named method's less ωB97M-V's on H11Cl3Si5, which is cut from each structure around the reacting atoms, with H on its 8 cut bonds. A gas is its own cluster. Those runs are our DFT code's, all-electron and scalar-relativistic, with the functionals in x2c-TZVPPall with added diffuse functions, and with no counterpoise correction. CCSD(T) is on restricted Hartree–Fock orbitals, with a frozen core and frozen natural orbitals, in x2c-TZVPPall, and MP2 adds the step to x2c-QZVPPall with diffuse functions, without extrapolating. Whatever the cluster leaves out, such as most of a molecule's binding by dispersion, stays the hybrid's. As a test of the cut, the change from r²SCAN+rVV10 to ωB97M-V in the barrier differs by 0.10 eV between cluster and slab, or 5% of that value.", "zero_point_terms": "They are harmonic, from the vibrations of 11 atoms at and around the reacting bonds, with all the others held. Each is for r²SCAN+rVV10's own states, and needn't suit a method whose value is between others.", "warnings": "The optimiser's points go through the program's interface for dynamics, which can warn of a trajectory's energy whenever the search jumps to an unrelated structure. A real change of electronic state at a given structure shows against its single point, and is then listed as a doubt."}, "known_errors": ["This sort of step hasn't been checked against measurements. Where 17 of our saddles' energies from the gas were set against experiments, mostly for small molecules on silicon and metals, r²SCAN+rVV10 was off by 0.38 eV on average (70% of their mean size), and too low in 16. On the same structures the error was 0.30 eV (55%) in rev-vdW-DF2, 0.28 eV (51%) in RPBE.", "In 97 random steps of this kind, searched with one potential, a second search with twice the tries found a path more than 0.1 eV lower, or one with no barrier, in 16, where barriers averaged 0.9 eV. Three slower ones hadn't ended, and neither search can find a mechanism that wasn't among its routes.", "On our structures, mostly of non-metals, VASP's single points repeated 133 of r²SCAN+rVV10's barriers to 0.008 eV on average (1% of their mean size), and 159 reaction energies to 0.012 eV (1%). A finer k-mesh moved such values by under 0.01 eV on average (under 1%), and by 0.17 eV at most.", "Energies are electronic ones, extrapolated to no smearing, with no zero-point, thermal or entropy terms and no spin–orbit coupling. They hold for this slab and coverage, and the slab's size wasn't varied for this case."], "reacting_bonds": {"site_and_mechanism": "at a SiH bonded to three Si, with that group's own hydrogen", "bonds_to_form": ["H79–Cl84", "Si81–Si55"], "bonds_to_break": ["Si55–H79", "Si81–Cl84"]}, "outcome": "One saddle was found on the path.", "values": [{"quantity": "barrier", "definition": "The energy of the saddle less that of the path's start.", "eV": {"r²SCAN+rVV10": 1.91, "CCSD(T) on a cluster": 2.14, "HSE06-D3(BJ)": 1.87, "rev-vdW-DF2": 1.78, "RPBE": 2.38, "ωB97M-V": 2.1}, "agreement": "The slab's 4 methods with dispersion span 0.32 eV, or 17% of r²SCAN+rVV10's value.", "zero_point_term_to_add_eV": {"r²SCAN+rVV10": -0.08}}, {"quantity": "saddle's energy from the gas", "definition": "The energy of the saddle less that of the reactants apart. It's negative where the saddle lies below the gas's level.", "eV": {"r²SCAN+rVV10": 1.64, "CCSD(T) on a cluster": 1.79, "HSE06-D3(BJ)": 1.45, "rev-vdW-DF2": 1.49, "RPBE": 2.62, "ωB97M-V": 1.74}, "agreement": "The slab's 4 methods with dispersion agree on the sign, and span 0.29 eV, or 18% of r²SCAN+rVV10's value. RPBE, without dispersion, has the same sign as r²SCAN+rVV10.", "zero_point_term_to_add_eV": {"r²SCAN+rVV10": -0.06}}, {"quantity": "reverse barrier", "definition": "The energy of the saddle less that of the path's end.", "eV": {"r²SCAN+rVV10": 1.19, "CCSD(T) on a cluster": 1.45, "HSE06-D3(BJ)": 1.3, "rev-vdW-DF2": 1.12, "RPBE": 1.33, "ωB97M-V": 1.38}, "agreement": "The slab's 4 methods with dispersion span 0.26 eV, or 22% of r²SCAN+rVV10's value.", "zero_point_term_to_add_eV": {"r²SCAN+rVV10": -0.05}}, {"quantity": "largest rise", "definition": "Each method's own largest rise from one state to a later one, between the reactants and the products, among the states that it calculated. In r²SCAN+rVV10 it's from the path's start to the saddle.", "eV": {"r²SCAN+rVV10": 1.91, "CCSD(T) on a cluster": 2.14, "HSE06-D3(BJ)": 1.87, "rev-vdW-DF2": 1.78, "RPBE": 2.62, "ωB97M-V": 2.1}, "agreement": "The slab's 4 methods with dispersion span 0.32 eV, or 17% of r²SCAN+rVV10's value.", "zero_point_term_to_add_eV": {"r²SCAN+rVV10": -0.08}}, {"quantity": "adsorption energy", "definition": "The energy of the path's start less that of the reactants apart. It's negative where the gas binds, before it reacts. Only places near the reacting sites were searched.", "eV": {"r²SCAN+rVV10": -0.28, "CCSD(T) on a cluster": -0.35, "HSE06-D3(BJ)": -0.42, "rev-vdW-DF2": -0.29, "RPBE": 0.24, "ωB97M-V": -0.36}, "agreement": "The slab's 4 methods with dispersion agree on the sign, and span 0.14 eV, or 50% of r²SCAN+rVV10's value. RPBE, without dispersion, has the opposite sign to r²SCAN+rVV10.", "zero_point_term_to_add_eV": {"r²SCAN+rVV10": 0.01}}, {"quantity": "reaction energy", "definition": "The energy of the products apart less that of the reactants apart. It's negative where the step releases energy. The surface after was relaxed from this path's end, and may not be in its lowest form.", "eV": {"r²SCAN+rVV10": 0.6, "CCSD(T) on a cluster": 0.5, "HSE06-D3(BJ)": 0.33, "rev-vdW-DF2": 0.5, "RPBE": 0.93, "ωB97M-V": 0.55}, "agreement": "The slab's 4 methods with dispersion agree on the sign, and span 0.27 eV, or 45% of r²SCAN+rVV10's value. RPBE, without dispersion, has the same sign as r²SCAN+rVV10.", "zero_point_term_to_add_eV": {"r²SCAN+rVV10": -0.05}}, {"quantity": "reaction energy before anything leaves", "definition": "The energy of the path's end less that of the reactants apart.", "eV": {"r²SCAN+rVV10": 0.45, "CCSD(T) on a cluster": 0.34, "HSE06-D3(BJ)": 0.15, "rev-vdW-DF2": 0.37, "RPBE": 1.3, "ωB97M-V": 0.36}, "agreement": "The slab's 4 methods with dispersion agree on the sign, and span 0.30 eV, or 67% of r²SCAN+rVV10's value. RPBE, without dispersion, has the same sign as r²SCAN+rVV10.", "zero_point_term_to_add_eV": {"r²SCAN+rVV10": -0.01}}, {"quantity": "desorption energy of what leaves", "definition": "The energy of the products apart less that of the path's end. It includes the surface's relaxation afterwards, and no barrier to it was searched for.", "eV": {"r²SCAN+rVV10": 0.15, "CCSD(T) on a cluster": 0.16, "HSE06-D3(BJ)": 0.18, "rev-vdW-DF2": 0.13, "RPBE": -0.37, "ωB97M-V": 0.19}, "agreement": "The slab's 4 methods with dispersion agree on the sign, and span 0.06 eV, or 40% of r²SCAN+rVV10's value. RPBE, without dispersion, has the opposite sign to r²SCAN+rVV10.", "zero_point_term_to_add_eV": {"r²SCAN+rVV10": -0.04}}], "rate_constants": {"about": "log₁₀ of rates in s⁻¹ over one saddle at one site, by harmonic transition-state theory. Each takes its method's energies, and r²SCAN+rVV10's quantum vibrations of the atoms that the zero-point terms cover, with those under 50 cm⁻¹ raised to that. The spread is that of the methods with dispersion. It isn't the whole error, since tunnelling, other paths, anharmonic motion and the other atoms' entropy are left out. None is given where a barrier is too low for the theory, or from a molecule that the method binds by under 3kT. They haven't been checked against measurements, and aren't rates of growth or etching.", "tables": [{"of": "From the gas over the saddle. It's for a free site and an ideal gas at 1 Torr, and holds while adsorbed molecules mostly desorb again. None is given where they would mostly fill the site.", "rates": [{"celsius": 100, "log10_per_second": {"r²SCAN+rVV10": -20.6, "CCSD(T) on a cluster": -22.7, "HSE06-D3(BJ)": -18.1, "rev-vdW-DF2": -18.6, "RPBE": -33.9, "ωB97M-V": -21.9}, "spread_in_decades": 4.6}, {"celsius": 200, "log10_per_second": {"r²SCAN+rVV10": -15.9, "CCSD(T) on a cluster": -17.5, "HSE06-D3(BJ)": -13.9, "rev-vdW-DF2": -14.3, "RPBE": -26.4, "ωB97M-V": -16.9}, "spread_in_decades": 3.6}, {"celsius": 300, "log10_per_second": {"r²SCAN+rVV10": -12.8, "CCSD(T) on a cluster": -14.1, "HSE06-D3(BJ)": -11.1, "rev-vdW-DF2": -11.5, "RPBE": -21.5, "ωB97M-V": -13.6}, "spread_in_decades": 3.0}, {"celsius": 400, "log10_per_second": {"r²SCAN+rVV10": -10.5, "CCSD(T) on a cluster": -11.7, "HSE06-D3(BJ)": -9.2, "rev-vdW-DF2": -9.5, "RPBE": -17.9, "ωB97M-V": -11.3}, "spread_in_decades": 2.5}]}, {"of": "From the path's start over the saddle. The molecule can desorb instead, so this doesn't rank gases by how readily they react.", "rates": [{"celsius": 100, "log10_per_second": {"r²SCAN+rVV10": -12.5, "CCSD(T) on a cluster": -15.6, "HSE06-D3(BJ)": -12.0, "rev-vdW-DF2": -10.7, "RPBE": null, "ωB97M-V": -15.0}, "spread_in_decades": 4.9}, {"celsius": 200, "log10_per_second": {"r²SCAN+rVV10": -7.2, "CCSD(T) on a cluster": -9.6, "HSE06-D3(BJ)": -6.8, "rev-vdW-DF2": -5.8, "RPBE": null, "ωB97M-V": -9.2}, "spread_in_decades": 3.8}, {"celsius": 300, "log10_per_second": {"r²SCAN+rVV10": -3.8, "CCSD(T) on a cluster": -5.8, "HSE06-D3(BJ)": -3.4, "rev-vdW-DF2": -2.6, "RPBE": null, "ωB97M-V": -5.4}, "spread_in_decades": 3.2}, {"celsius": 400, "log10_per_second": {"r²SCAN+rVV10": -1.3, "CCSD(T) on a cluster": -3.0, "HSE06-D3(BJ)": -1.0, "rev-vdW-DF2": -0.3, "RPBE": null, "ωB97M-V": -2.7}, "spread_in_decades": 2.7}]}, {"of": "Backwards from the path's end over the saddle. The molecule can desorb instead, so this doesn't rank gases by how readily they react.", "rates": [{"celsius": 100, "log10_per_second": {"r²SCAN+rVV10": -3.2, "CCSD(T) on a cluster": -6.7, "HSE06-D3(BJ)": -4.6, "rev-vdW-DF2": null, "RPBE": null, "ωB97M-V": -5.7}}, {"celsius": 200, "log10_per_second": {"r²SCAN+rVV10": null, "CCSD(T) on a cluster": null, "HSE06-D3(BJ)": -1.1, "rev-vdW-DF2": null, "RPBE": null, "ωB97M-V": -1.9}}]}]}, "notes": ["A separate search over sites and conformers found no product of this equation alone that lies more than 0.05 eV below this path's."], "states": {"about": "All of these are r²SCAN+rVV10's, unless a key names another method. An atom's number is its place in the cell, and a bonded neighbour is any atom within about 1.3 times the sum of the covalent radii, which at a saddle can be a mere contact. Energies count from the surface before the step, with any arriving gas far away. An imaginary wavenumber is from DFT's curvature along a direction that the optimiser's model gave, so its size is a lower limit. Stiff vibrations are the harmonic ones above 1300 cm⁻¹, of the atoms around the reacting bonds alone. Bader's charges are left out where their basins were doubtful, and on a slab with covalent bonds between like atoms, where their signs can mislead. Löwdin's are on another scale, and are too positive by the electrons that their orbitals miss, as their mean shows. A slab's gap and edges are those of the whole thin slab at its k-points, surface states and underside included, so they aren't the material's own. Those points omit Γ, so they can overstate even the slab's gap, and serve only to compare states. Where a molecule has no bound empty level, its LUMO is a state of its box. The dipole is the whole cell's, and is positive where its positive end is on top.", "in_order": [{"state": "the surface before the step", "is": "a minimum", "lengths_Å": {"Si55–H79": 1.49}, "stiff_vibrations_per_cm": [2155, 2161], "bonded_neighbours_Å": {"Si55": "H79 1.49, Si42 2.36, Si47 2.36, Si54 2.41", "H79": "Si55 1.49"}, "loewdin_charges_e": {"Si55": 0.15, "H79": -0.04, "mean of all atoms": 0.04}, "gap_eV": {"r²SCAN+rVV10": 1.69, "HSE06-D3(BJ)": 2.12}, "band_edges_from_the_vacuum_eV": {"r²SCAN+rVV10": {"highest_filled": -5.24, "lowest_empty": -3.56}, "HSE06-D3(BJ)": {"highest_filled": -5.49, "lowest_empty": -3.37}}, "dipole_e_Å": 0.04}, {"state": "the arriving gas", "is": "a molecule of SiHCl₃", "lengths_Å": {"Si81–Cl84": 2.03}, "stiff_vibrations_per_cm": [2303], "bonded_neighbours_Å": {"Si81": "H82 1.47, Cl83 2.03, Cl84 2.03, Cl85 2.03", "Cl84": "Si81 2.03"}, "loewdin_charges_e": {"Si81": 1.09, "Cl84": -0.22, "mean of all atoms": 0.07}, "homo_lumo_gap_eV": {"r²SCAN+rVV10": 7.45, "HSE06-D3(BJ)": 8.21}}, {"state": "the path's start", "is": "a minimum", "energy_eV": -0.28, "lengths_Å": {"H79–Cl84": 3.06, "Si81–Si55": 4.51, "Si55–H79": 1.49, "Si81–Cl84": 2.03}, "stiff_vibrations_per_cm": [2154, 2203, 2299], "bonded_neighbours_Å": {"Si55": "H79 1.49, Si47 2.35, Si42 2.35, Si54 2.40", "H79": "Si55 1.49", "Si81": "H82 1.47, Cl85 2.03, Cl84 2.03, Cl83 2.03", "Cl84": "Si81 2.03"}, "loewdin_charges_e": {"Si55": 0.16, "H79": -0.07, "Si81": 1.07, "Cl84": -0.21, "mean of all atoms": 0.04}, "gap_eV": {"r²SCAN+rVV10": 1.68, "HSE06-D3(BJ)": 2.12}, "dipole_e_Å": 0.16}, {"state": "the saddle", "is": "a saddle", "energy_eV": 1.64, "lengths_Å": {"H79–Cl84": 1.89, "Si81–Si55": 2.7, "Si55–H79": 1.74, "Si81–Cl84": 2.82}, "angles_deg": {"Si55–H79–Cl84": 146, "Si81–Cl84–H79": 35, "H79–Si55–Si81": 36, "Cl84–Si81–Si55": 78}, "imaginary_wavenumber_per_cm": 536, "stiff_vibrations_per_cm": [1474, 2186, 2319], "bonded_neighbours_Å": {"Si55": "H79 1.74, Si42 2.35, Si47 2.35, Si54 2.41, Si81 2.70", "H79": "Si81 1.66, Si55 1.74", "Si81": "H82 1.46, H79 1.66, Cl83 2.03, Cl85 2.07, Si55 2.70", "Cl84": "none"}, "loewdin_charges_e": {"Si55": 0.16, "H79": 0.05, "Si81": 0.95, "Cl84": -0.49, "mean of all atoms": 0.04}, "gap_eV": {"r²SCAN+rVV10": 1.61, "HSE06-D3(BJ)": 2.04}, "dipole_e_Å": -0.09}, {"state": "the path's end", "is": "a minimum", "energy_eV": 0.45, "lengths_Å": {"H79–Cl84": 1.29, "Si81–Si55": 2.34, "Si55–H79": 3.99, "Si81–Cl84": 3.37}, "stiff_vibrations_per_cm": [2169, 2253, 2733], "bonded_neighbours_Å": {"Si55": "Si81 2.34, Si42 2.37, Si47 2.37, Si54 2.41", "H79": "Cl84 1.29", "Si81": "H82 1.47, Cl83 2.06, Cl85 2.07, Si55 2.34", "Cl84": "H79 1.29"}, "loewdin_charges_e": {"Si55": -0.02, "H79": 0.25, "Si81": 0.79, "Cl84": -0.16, "mean of all atoms": 0.04}, "gap_eV": {"r²SCAN+rVV10": 1.69, "HSE06-D3(BJ)": 2.12}, "dipole_e_Å": -0.12}, {"state": "the surface after the step", "is": "a minimum", "lengths_Å": {"Si81–Si55": 2.34}, "stiff_vibrations_per_cm": [2171, 2228], "bonded_neighbours_Å": {"Si55": "Si81 2.34, Si47 2.36, Si42 2.36, Si54 2.41", "Si81": "H82 1.48, Cl85 2.06, Cl83 2.06, Si55 2.34"}, "loewdin_charges_e": {"Si55": -0.02, "Si81": 0.8, "mean of all atoms": 0.04}, "gap_eV": {"r²SCAN+rVV10": 1.69, "HSE06-D3(BJ)": 2.12}, "band_edges_from_the_vacuum_eV": {"r²SCAN+rVV10": {"highest_filled": -5.45, "lowest_empty": -3.76}, "HSE06-D3(BJ)": {"highest_filled": -5.71, "lowest_empty": -3.59}}, "dipole_e_Å": -0.09}, {"state": "the leaving gas", "is": "a molecule of HCl", "lengths_Å": {"H79–Cl84": 1.28}, "stiff_vibrations_per_cm": [2970], "bonded_neighbours_Å": {"H79": "Cl84 1.28", "Cl84": "H79 1.28"}, "loewdin_charges_e": {"H79": 0.28, "Cl84": -0.19, "mean of all atoms": 0.05}, "homo_lumo_gap_eV": {"r²SCAN+rVV10": 7.77, "HSE06-D3(BJ)": 8.29}}]}, "structures": {"about": "Positions in Å of the reacting groups and the atoms that hold them, with the vacuum along +z. The slab is periodic in its plane, so two bonded atoms may be printed a cell apart. The minima and saddles are r²SCAN+rVV10's.", "the path's start": "Si42 6.87 9.43 13.73; Si47 9.59 12.15 13.73; Si54 10.38 8.65 14.93; Si55 8.68 10.35 14.93; H79 8.33 10.69 16.34; Si81 7.01 12.01 18.78; H82 6.37 12.65 19.93; Cl83 7.96 13.43 17.67; Cl84 5.60 11.07 17.67; Cl85 8.37 10.65 19.44", "the saddle": "Si42 6.84 9.41 13.72; Si47 9.61 12.20 13.74; Si54 10.40 8.59 14.94; Si55 8.72 10.30 14.82; H79 7.53 10.62 16.05; Si81 8.37 11.27 17.32; H82 7.69 10.62 18.44; Cl83 8.13 13.28 17.17; Cl84 5.72 10.98 16.42; Cl85 10.38 10.96 17.71", "the path's end": "Si42 6.87 9.44 13.77; Si47 9.60 12.15 13.73; Si54 10.39 8.62 14.92; Si55 8.71 10.34 14.97; H79 5.25 9.56 16.80; Si81 8.64 11.03 17.21; H82 7.87 10.23 18.18; Cl83 8.03 13.00 17.34; Cl84 5.27 10.84 16.99; Cl85 10.59 10.96 17.88"}, "run_times": ["search for the step's paths with the learned potential PET-MAD and D3(BJ) (85 atoms): 1,819 s on 16 vCPUs (Intel Xeon).", "first guesses at the step's saddles with the learned potential PET-MAD and D3(BJ) (85 atoms): 288 s on 16 vCPUs (AMD EPYC).", "searches for saddles and their ends with a learned potential, and not DFT, 3 runs (85 atoms): 24 to 475 s each on one shared H100.", "turning groups about their bonds, with no energies: 2 s on 4 vCPUs (AMD EPYC).", "relaxations with a learned potential, and not DFT, 2 runs (83 to 85 atoms): 10 to 13 s each on one shared H100.", "checks of the proposed structures with the learned potential PET-MAD and D3(BJ), 2 runs (85 atoms): 28 to 56 s each on 8 vCPUs (AMD EPYC).", "r²SCAN+rVV10 relaxation in our DFT code, with the learned potential PET-MAD choosing the steps, 9 runs (80 to 85 atoms): 26 to 128 s each on 16 vCPUs (AMD EPYC, AMD EPYC 9755, Intel Xeon).", "r²SCAN+rVV10 single point in our DFT code, with a search for lower electronic states, 12 runs (80 to 85 atoms): 51 to 283 s each on 16 vCPUs (AMD EPYC, Intel Xeon).", "r²SCAN+rVV10 relaxation of a molecule in our DFT code, with the learned potential PET-MAD choosing the steps, 2 runs (2 to 5 atoms): 20 to 28 s each on 8 vCPUs (AMD EPYC, Intel Xeon).", "r²SCAN+rVV10 single point of a molecule in our DFT code, with a search for lower electronic states, 2 runs (2 to 5 atoms): 20 to 48 s each on 8 vCPUs (AMD EPYC, Intel Xeon).", "r²SCAN+rVV10 search for saddles and their ends in our DFT code, with the learned potential PET-MAD choosing the steps (85 atoms): 1,084 s on 16 vCPUs (AMD EPYC 9755).", "search for the lowest product with the learned potential PET-MAD and D3(BJ) (85 atoms): 148 s on 16 vCPUs (AMD EPYC).", "rev-vdW-DF2 single point of a molecule in our DFT code, with a search for lower electronic states, 2 runs (2 to 5 atoms): 22 to 88 s each on 8 vCPUs (AMD EPYC, Intel Xeon).", "RPBE single point of a molecule in our DFT code, with a search for lower electronic states, 2 runs (2 to 5 atoms): 13 to 14 s each on 8 vCPUs (AMD EPYC, Intel Xeon).", "HSE06-D3(BJ) single point of a molecule in our DFT code, with a search for lower electronic states, 2 runs (2 to 5 atoms): 20 to 29 s each on 8 vCPUs (AMD EPYC, Intel Xeon).", "ωB97M-V single point of a molecule in our DFT code, with a search for lower electronic states, 2 runs (2 to 5 atoms): 62 to 101 s each on 8 vCPUs (AMD EPYC, Intel Xeon).", "rev-vdW-DF2 single point in our DFT code, with a search for lower electronic states (80 atoms): 31 s on 16 vCPUs (AMD EPYC).", "RPBE single point in our DFT code, with a search for lower electronic states (80 atoms): 25 s on 16 vCPUs (AMD EPYC).", "HSE06-D3(BJ) single point in our DFT code, with a search for lower electronic states (80 atoms): 15 s on one H200.", "ωB97M-V single point in our DFT code, with a search for lower electronic states (80 atoms): 31 s on one H200.", "rev-vdW-DF2 single points on 4 structures in our DFT code, with a search for lower electronic states (85 atoms): 358 s on 16 vCPUs (Intel Xeon).", "RPBE single points on 4 structures in our DFT code, with a search for lower electronic states (85 atoms): 201 s on 16 vCPUs (Intel Xeon).", "HSE06-D3(BJ) single points on 4 structures in our DFT code, with a search for lower electronic states (85 atoms): 1,754 s on 16 vCPUs (Intel Xeon).", "ωB97M-V single points on 4 structures in our DFT code, with a search for lower electronic states (85 atoms): 4,461 s on 16 vCPUs (Intel Xeon).", "r²SCAN+rVV10 force constants by finite differences in our DFT code, 5 runs (80 to 85 atoms): 186 to 1,220 s each on 16 vCPUs (AMD EPYC, Intel Xeon).", "r²SCAN+rVV10 force constants by finite differences in our DFT code, 2 runs (2 to 5 atoms): 54 to 85 s each on 8 vCPUs (AMD EPYC, Intel Xeon).", "single points of a molecule or a capped cluster in HSE06-D3(BJ), ωB97M-V, r²SCAN+rVV10, in a triple-zeta basis, in our DFT code, 7 runs (2 to 19 atoms): 4 to 33 s each on 8 vCPUs (AMD EPYC, Intel Xeon).", "CCSD(T) of a molecule or a capped cluster in a triple-zeta basis, with MP2 in a quadruple-zeta one, in our DFT code, 3 runs (2 to 14 atoms): 4 to 36 s each on 8 vCPUs (AMD EPYC, Intel Xeon).", "CCSD(T) of a molecule or a capped cluster in a triple-zeta basis, with MP2 in a quadruple-zeta one, in our DFT code, 4 runs (17 to 19 atoms): 137 to 216 s each on 16 vCPUs (AMD EPYC, Intel Xeon)."]}